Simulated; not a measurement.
{"film": "RhAl", "face": "RhAl(110)", "precursor": "[RhCl(PF3)2]2", "co_reactants": ["Al(CH3)2Cl", "H2"], "about": "A calculated cycle of thermal atomic layer deposition (ALD), in growth on one face of the film itself, so it says nothing of nucleation on another material. Its values are calculated, and use a measurement only where they say so. The precursor and the process may never have been tried, and volatility wasn't calculated. * marks an adsorbed species, (g) a gas and (s) a solid. Formulas show which atoms are joined, and no multiple bonds.", "caveat": "In rev-vdW-DF2's tests of this slab with Cl, CO and an adatom, a finer k-mesh than the energies' moved an energy of adsorption by up to 0.04 eV (2.3%), a wider cell (where the site was the same) by 0.009 eV (0.5%), and more held layers by 0.06 eV (3.7%), where the percentages are of those energies' mean size.", "series": ["Thermal ALD on RhAl(110) with Al(CH3)2Cl and then H2, in which the metal's precursor changes", "Thermal ALD on RhAl(110) from [RhCl(PF3)2]2, in which the co-reactant changes", "Thermal ALD from [RhCl(PF3)2]2 and Al(CH3)2Cl and then H2, in which the film or its face changes"], "conditions": "[RhCl(PF3)2]2 at 10 Pa for 2 s, then Al(CH3)2Cl at 100 Pa for 10 s, then H2 at 100 Pa for 10 s, each followed by 5 s in vacuum. Single RhCl(PF3)2 units are in equilibrium with larger molecules, which are taken to land as such units with no barrier. Single Al(CH3)2Cl units are in equilibrium with larger molecules, which are taken to land as such units with no barrier.", "method": {"slab": "The slab was cut from the crystal at rev-vdW-DF2's lattice (a = 2.990 Å), and is 6.4 Å thick, with its lowest 50% of atoms held and Al and Rh outermost. In rev-vdW-DF2 it had the lowest surface energy of 8 endings of 5 low-index faces that aren't polar, each in its smallest cell, at chemical potentials midway between those of the film's equilibria with its two neighbouring solids.", "dft": "Plane-wave PAW DFT in our DFT code. Each adsorbed fragment and each step was calculated alone on a slab about 11 to 14 Å wide. Learned potentials proposed poses and paths, and rev-vdW-DF2 gave the structures and the adsorbates' harmonic vibrations. r²SCAN+rVV10, optB88-vdW and RPBE are single points on those. optB88-vdW is close kin to rev-vdW-DF2, so their agreement shows little. RPBE has no dispersion, and can leave a molecule unbound on those structures, which acts as a false barrier to its landing, so its kinetics means little for bulky precursors.", "network": "The steps were listed by rule: the loss of each ligand, the scissions of small fragments, chosen transfers of H and of ligands, and the ways to volatile products. A step outside that list may be faster. A metal complex or silane that any of our cycles doses is taken only in the pose in which it lands, even where a step makes it on the face. Some have a form that is lower by 0.2 to about 2 eV, so such a step can be far too slow. No step here joins C* to C2*, which can matter. The co-reactant by itself runs on all this cycle's steps, which depend on the precursor's ligands, so its own deposit, and whether growth counts as self-limited, can differ greatly between cycles on one face.", "rates": "Harmonic transition-state theory, on the adsorbates' own modes less a saddle's lowest, with those under 50 cm⁻¹ raised to that, and ideal gases with their full entropy. There's no tunnelling, and equivalent paths count once. Diffusion and a molecule's landing in its adsorbed state are assumed to have no barrier. An atom joins or leaves a solid, with no barrier, as a bare adatom. On a flat face a lone one usually lies well above the solid, so the last ligand may leave more easily at a real step or island. A metal atom can also do so with one of the face's O, as at a kink, and in a further run with one halogen. Either can give etching, which may or may not be real. Where DFT's layers of a compound film's own elements, or of Al or Zn, gather into islands, atoms also pass straight between those and the solids, which can speed etching as well as growth, though a step's values are a lone adatom's. Other atoms first have to leave theirs.", "simulation": "Our own mean-field rate equations, with 15 sites a nm² and nothing fitted to measurements, ran from the clean face for up to 100 cycles. Residues can go on building up for thousands, so even a growth that isn't marked as still changing may later fall, or stop. By-products never return, one with a metal, Si or B but no C or H leaves no faster than its vapour pressure in that functional allows (where it isn't also a reactant, and the calculated solids and 100 Pa of O2 can make it up; RPBE's is often many powers of ten above the others', and can give false etching), and the face keeps its structure. In a cycle, residues stay on top and block the face, and a solid that their chemical potentials favour is only noted. The precursor was also run by itself, on the steps that all its cycles on this face share, and once more with its metal's carbides, nitrides, oxides and phosphides free to grow and one atomic layer of the film within reach. Any carbon of its own can also become graphite, with no barrier, in a third such run, and in no other. In those three its own O, and its N except on a nitride, are crowded as its other fragments are. No other solid has a surface of its own, so the model can miss the growth of an oxide that ends a real window. The cycles ended sooner only where they repeated exactly, or were very slow to integrate. Any others are marked as still changing if their deposit varied by over 5% plus 0.005 atoms a nm² in the last 30, unless they swing. A swing's mean can depend on the time steps. The metal and each calculated compound of the film's two elements can grow, with no barrier to nucleation or to mixing, though a bare metal atom reaches a compound only through its pure solid, and one atomic layer of the earlier film can react in each cycle, or in the whole of a reactant's run by itself. Many windows rest on that depth. Bare foreign adatoms that are under 1e-20 a site name no solid, unless the face also holds islands of them, or bare carbon chains. A gas whose solids weren't calculated is assumed to have another halide's vapour pressure: RhCl3 takes RhI3's. In rev-vdW-DF2 at 300 °C, 37 pairs of one metal's like chlorides, bromides and iodides, of which at least one was under 100 Pa, differed by a mean 0.8 powers of ten (6% of the free energy of vaporisation), and Mo's and Rh's fluorides by up to 4.", "crowding": "A fragment's binding weakens as in DFT's layers of it, or of one with the same two or more atoms other than H, and steeply beyond the densest, which a small cell can make too sharp for a large ligand. Any other, and NH3, is raised by the layer's spreading pressure times its van der Waals footprint, and if it's volatile by at most its binding. Any attraction in DFT's layers is left out, unless single atoms gather into islands. A gas with a calculated vapour pressure counts as volatile above 1e-4 Pa, a sharp switch that can itself start or stop the growth. Only this cycle's own layers lend their curves, so another cycle on this face may crowd the same fragment differently. A molecule that may lie on top of the layer takes almost no room, so one that evaporates slowly can pile up past a layer. A metal complex's saddle is raised as its reactants are, and any other by the mean of its two sides. There are no hydrogen bonds between unlike species, so NH3 and H2O are hindered too much. In 5678 of our rev-vdW-DF2 calculations of a fragment or a saddle in a layer of another, made after this rule was chosen, the mean rise was 0.52 eV, and 0.80 eV by this rule, whose mean error was 0.50 eV (77% of the rises' mean size). 40% of those layers were of O, CO, Cl or F, and 75% on pure metals. A full layer can jam, since a step's products need their whole size in it, which can give a false lack of growth. Growth can be very sensitive to those sizes: making one residue 7% smaller cut one cycle's a hundredfold, and giving fragments that differ only in H their own sizes, in place of one, moved some onsets by over 200 K, in several functionals alike. The model also assumes that H crowds only H, that bare metal atoms crowd only each other, that a co-reactant's own O, N, halogen, Si, B, Al or Zn species crowd only each other (but for O beside a halide or oxide precursor), and that all the rest crowd each other. In DFT's layers those groups do crowd each other. The assumption stands in for a real layer's defects and for reactions on top of it, so the groups' amounts can add up to more than a real face holds. One further run has a single group."}, "checks_against_measurements": ["This model missed our pass mark against published processes (70% of each outcome right, and temperatures within 50 K, better than guessing their median and 75% in order). So did an earlier version, whose cases guided its changes. It ran at its own doses, on flat faces, and is fitted to no case, but wasn't built blind to any. Growth counted, self-limited or not, at any temperature that the paper tried, unless one foreign solid stayed favoured. The figures are rev-vdW-DF2's. Its new cases are too few for a pass. Of 6 processes that grew the metal, it grew it in 3, but all of those are just old cases with one more dose. In 6 that grew an oxide or a nitride, it grew no metal, but nothing else either. For 7 precursors, its temperatures of decomposition were a mean 219 K from the published ones (42% of the absolute temperature; +162 K with its sign), or 120 K (23%; +40 K) if their carbon can become graphite, against 85 K for guessing their median. Many of the published ones are only upper bounds, and one is disputed. On the old cases, which are no test of the changes, it grew the metal in 19 of the 24 that did (RPBE in 4, and rev-vdW-DF2 in 2 if every adsorbate crowds every other), and wrongly in 3 of the 11 that didn't. It was off by 78 K (16%; +58 K) in 18 lowest reported temperatures of growth, against 47 K for guessing, and by 267 K (50%; +255 K) in 8 of decomposition, or 126 K (24%; +37 K) with graphite, against 86 K. Temperatures outside 50 to 650 °C count as those ends, and without graphite 9 of the 15 precursors didn't decompose below 650 °C. Most of the processes that grew the metal burn the ligands of Ru, Rh or Ir, and none confirms the model's growth from a chloride, or of a silicide or an aluminide.", "Against the tabulated enthalpies of 26 whole reactions of 12 precursors (halides, carbonyls and RuO₄), for each molecule of precursor, the mean absolute error was 1.57 eV (47% of the mean size) in rev-vdW-DF2, 1.59 (47%) in r²SCAN+rVV10, 1.94 (57%) in optB88-vdW and 1.76 (52%) in RPBE. Every one was too far uphill in every method, so the methods' spread doesn't show this error. VASP repeated three of them in all but RPBE, and was a further 0.05 to 0.36 eV uphill (2% to 13% of the error). In rev-vdW-DF2, 93 differences between them of over 0.3 eV (5.1 on average) were 15% off, and 95% had the right sign. So rev-vdW-DF2 missed our pass mark (0.5 eV and 15%). For 3 that burn two precursors' ligands, the mean absolute error was 5.53 eV (8.9% of the mean size) in rev-vdW-DF2, 4.46 (7.1%) in r²SCAN+rVV10, 5.67 (9.1%) in optB88-vdW and 4.88 (7.8%) in RPBE. So rev-vdW-DF2 missed our pass mark (the same).", "Against 15 barriers of small molecules on Ru, Rh, Ir and NiAl, derived from measurements (three are those of functionals that match molecular beams, one of them RPBE), the mean absolute error was 0.41 eV (46% of the mean size) in rev-vdW-DF2, 0.50 (55%) in r²SCAN+rVV10, 0.35 (39%) in optB88-vdW and 0.16 (18%) in RPBE. On average rev-vdW-DF2 put the 7 from the gas 0.56 eV (77%) too low, the 5 splittings on the surface 0.29 eV (31%) too low and the 3 recombinations 0.28 eV (22%) too high. In rev-vdW-DF2, 29 differences between them of over 0.2 eV (0.87 on average) were 58% off, and 86% had the right sign. So rev-vdW-DF2 missed our pass mark (0.2 eV and 25%, with differences under 50% off and 85% right in sign). RPBE met it. Trends between faces are barely tested. No measured case had a halogen, a precursor or a large ligand, or was on Mo or a silicide.", "Against 9 binding energies of H, O and small molecules on Ru, Rh and Ir, derived from measurements, the mean absolute error was 0.33 eV (29% of the mean size) in rev-vdW-DF2, 0.49 (43%) in r²SCAN+rVV10, 0.33 (29%) in optB88-vdW and 0.29 (25%) in RPBE. In rev-vdW-DF2, all of them were too strong. RPBE's error is mostly that of NH₃ and two alkanes, which it binds too weakly or not at all. In rev-vdW-DF2, 7 differences between them of over 0.2 eV (0.61 on average) were 25% off, and 100% had the right sign. So rev-vdW-DF2 missed our pass mark (0.2 eV and 25%, with differences under 50% off and 85% right in sign). Trends between faces are barely tested. No measured case had a halogen, a precursor or a large ligand, or was on Mo or a compound."], "this_network": {"fragments": 73, "steps": {"with a saddle": 96, "with no saddle on their lowest proposed path": 5, "with an estimated top": 7, "dropped, since a fragment of theirs falls apart by itself": 2}, "layers": 15}, "how_steps_are_given": "Each functional's list is the reaction energy and the barrier (electronic, in eV), and log10 of the rate constant per second at 200, 300 and 400 °C. All are for the bare face, and count from reactants that lie apart, so crowding changes them. A rate is the constant times each reactant's coverage, and a landing's is for one site at its dose's pressure. The bonds and the prefactor are rev-vdW-DF2's, and the prefactor goes with the electronic barrier at 300 °C. The lists of fastest steps rank only scissions, chosen transfers and desorption, and not additions or most other reverse steps, which may be faster.", "cycle": {"simulation": "rev-vdW-DF2's at 200 °C", "outcome": "self-limited growth", "its last cycle's balance for each Rh atom, to two figures, without traces but with side reactions, which an endless supply of gas can make huge": "0.5 [RhCl(PF3)2]2(g) + 0.058 [Al(CH3)2Cl]2(g) + 2.9 Al(CH3)2Cl(g) → RhAl(s) + 0.077 Al(CH3)3(g) + 1.7 Al(CH3)Cl2(g) + 0.18 AlCl3(g) + 2 PF3(g) + 0.22 C2H4(g) + 0.86 C2H2(g) + H2(g) + 1.9 CH4(g)", "route": "One closed route along that cycle's net flows, for one unit of RhAl. Others run beside it, so its net reaction needn't be the balance. On balance this route takes up no H2.", "net": {"reaction": "1/2 [RhCl(PF3)2]2(g) + 3 Al(CH3)2Cl(g) → RhAl(s) + 2 Al(CH3)Cl2(g) + 2 PF3(g) + 2/3 C2H2(g) + 8/3 CH4(g)", "electronic energy, and free energy at 200, 300 and 400 °C with each gas at 1 bar, in eV": {"rev-vdW-DF2": [-1.58, -3.96, -4.41, -4.86], "r²SCAN+rVV10": [-1.18, -3.56, -4.01, -4.45], "optB88-vdW": [-1.41, -3.79, -4.24, -4.68], "RPBE": [-1.79, -4.17, -4.62, -5.06]}, "agreement": "The functionals agree on the sign at 300 °C, where they differ by up to 0.61 eV, or 14% of its mean size.", "by_other_methods": {"about": "Enthalpy at 298 K, partly from measurement. The gases and the solid's free atoms are in each method, in Gaussians, with rev-vdW-DF2's vibrations. The atoms condense by their elements' measured enthalpies of sublimation (CRC Handbook, 2000), and a compound forms from its elements in rev-vdW-DF2. It has no spin–orbit coupling, whose lowering of a heavy atom would put deposition further downhill. No rate or simulation uses it. Against the tabulated enthalpies of 12 reductions of gaseous halides and oxides by H₂, the mean absolute error was 0.46 eV (20% of the mean size) in ωB97M-V, 0.55 (23%) in ωB97M(2) and 0.35 (15%) in CCSD(T). So ωB97M-V missed our pass mark (0.5 eV and 15%). On the 26 reactions by which the slabs' methods were checked, the mean absolute error was 0.72 eV (21% of the mean size) in ωB97M-V, 0.85 (25%) in ωB97M(2) and 0.32 (9.4%) in CCSD(T). On the 3 that burn ligands, the mean absolute error was 1.68 eV (2.7% of the mean size) in ωB97M-V, 1.68 (2.7%) in ωB97M(2) and 0.32 (2.1%) in CCSD(T) (on the 1 that gave a value). No scored case had Rh or Ir.", "enthalpy_at_25_°C_eV": {"ωB97M-V": -1.83, "ωB97M(2)": -1.41}}}, "doses": [{"dose": "[RhCl(PF3)2]2", "sum": "1/2 [RhCl(PF3)2]2(g) → Rh(s) + 2 PF3(g) + Cl*", "steps": [{"step": "[RhCl(PF3)2]2(g) → 2 RhCl(PF3)2*", "times": "1/2", "rev-vdW-DF2": [-3.81, 0.0, 3.5, 3.5, 3.4], "r²SCAN+rVV10": [-4.15, 0.0, 3.5, 3.5, 3.4], "optB88-vdW": [-3.89, 0.0, 3.5, 3.5, 3.4], "RPBE": [-1.47, 0.0, 3.5, 2.3, 0.3]}, {"step": "RhCl(PF3)2* → Rh(PF3)2* + Cl*", "note": "Its lowest proposed path had no saddle. Any further barrier is the height of a pose on that path over the lowest one.", "rev-vdW-DF2": [-0.86, 0.0, 13.0, 13.1, 13.1], "r²SCAN+rVV10": [-0.91, 0.0, 13.0, 13.1, 13.1], "optB88-vdW": [-0.85, 0.0, 13.0, 13.1, 13.1], "RPBE": [-0.85, 0.0, 13.0, 13.1, 13.1], "log10_prefactor": 13.1}, {"step": "Rh(PF3)2* → Rh(PF3)* + PF3*", "rev-vdW-DF2": [0.05, 0.62, 6.0, 7.1, 7.9], "r²SCAN+rVV10": [-0.02, 0.59, 6.3, 7.3, 8.1], "optB88-vdW": [0.08, 0.68, 5.3, 6.6, 7.4], "RPBE": [-0.01, 0.83, 3.8, 5.3, 6.3], "bonds_at_the_saddle": "Rh–P 2.85 Å", "log10_prefactor": 12.5}, {"step": "Rh(PF3)* + Cl* → RhCl(PF3)*", "rev-vdW-DF2": [-0.16, 0.19, 10.4, 10.7, 11.0], "r²SCAN+rVV10": [-0.15, 0.25, 9.8, 10.2, 10.6], "optB88-vdW": [-0.15, 0.17, 10.6, 10.9, 11.1], "RPBE": [-0.12, 0.19, 10.4, 10.8, 11.0], "bonds_at_the_saddle": "Rh–Cl 4.33 Å", "log10_prefactor": 12.4}, {"step": "RhCl(PF3)* → RhCl* + PF3*", "rev-vdW-DF2": [0.29, 0.82, 3.9, 5.4, 6.5], "r²SCAN+rVV10": [0.24, 0.8, 4.1, 5.6, 6.7], "optB88-vdW": [0.31, 0.81, 4.1, 5.5, 6.6], "RPBE": [0.27, 0.78, 4.4, 5.8, 6.8], "bonds_at_the_saddle": "Rh–P 3.08 Å", "log10_prefactor": 12.6}, {"step": "PF3* → PF3(g)", "times": "2", "rev-vdW-DF2": [1.74, 1.74, -1.0, 2.0, 4.1], "r²SCAN+rVV10": [2.14, 2.14, -5.3, -1.6, 1.1], "optB88-vdW": [1.7, 1.7, -0.6, 2.3, 4.4], "RPBE": [1.19, 1.19, 4.8, 6.8, 8.2], "log10_prefactor": 17.3}, {"step": "RhCl* → Rh* + Cl*", "rev-vdW-DF2": [-0.08, 0.11, 11.4, 11.6, 11.8], "r²SCAN+rVV10": [-0.1, 0.11, 11.5, 11.7, 11.8], "optB88-vdW": [-0.09, 0.1, 11.5, 11.7, 11.8], "RPBE": [-0.07, 0.12, 11.4, 11.6, 11.7], "bonds_at_the_saddle": "Rh–Cl 2.81 Å", "log10_prefactor": 12.6}, {"step": "Rh* → Rh(s)", "reaction_energy_eV": {"rev-vdW-DF2": -1.04, "r²SCAN+rVV10": -1.07, "optB88-vdW": -0.93, "RPBE": -0.76}}]}, {"dose": "Al(CH3)2Cl", "sum": "Rh(s) + 3 Al(CH3)2Cl(g) + Cl* → RhAl(s) + 2 Al(CH3)Cl2(g) + 2/3 C2H2(g) + 8/3 CH4(g)", "steps": [{"step": "Al(CH3)2Cl(g) → Al(CH3)2Cl*", "times": "3", "rev-vdW-DF2": [-1.62, 0.0, 4.7, 4.9, 4.8], "r²SCAN+rVV10": [-1.86, 0.0, 4.0, 4.8, 4.8], "optB88-vdW": [-1.57, 0.0, 4.5, 4.9, 4.8], "RPBE": [-0.56, 0.0, 4.9, 4.1, 3.6]}, {"step": "Al(CH3)2Cl* → Al(CH3)Cl* + CH3*", "times": "3", "rev-vdW-DF2": [-0.15, 0.0, 12.8, 12.8, 12.7], "r²SCAN+rVV10": [-0.18, 0.02, 12.6, 12.6, 12.6], "optB88-vdW": [-0.11, 0.01, 12.7, 12.7, 12.7], "RPBE": [-0.16, 0.02, 12.6, 12.6, 12.6], "bonds_at_the_saddle": "Al–C 2.68 Å", "log10_prefactor": 12.8}, {"step": "Al(CH3)Cl* → AlCl* + CH3*", "rev-vdW-DF2": [0.04, 0.42, 7.3, 8.1, 8.6], "r²SCAN+rVV10": [-0.09, 0.35, 8.0, 8.7, 9.1], "optB88-vdW": [0.15, 0.5, 6.5, 7.4, 8.0], "RPBE": [0.16, 0.5, 6.4, 7.4, 8.0], "bonds_at_the_saddle": "Al–C 2.56 Å", "log10_prefactor": 11.7}, {"step": "AlCl* → Al* + Cl*", "rev-vdW-DF2": [0.78, 0.94, 2.5, 4.2, 5.4], "r²SCAN+rVV10": [0.82, 1.05, 1.3, 3.3, 4.6], "optB88-vdW": [0.82, 0.96, 2.2, 4.0, 5.3], "RPBE": [1.17, 1.28, -1.1, 1.3, 2.9], "bonds_at_the_saddle": "Al–Cl 2.81 Å", "log10_prefactor": 12.5}, {"step": "Al(CH3)Cl* + Cl* → Al(CH3)Cl2*", "times": "2", "note": "Its lowest proposed path had no saddle. Any further barrier is the height of a pose on that path over the lowest one.", "rev-vdW-DF2": [0.07, 0.09, 12.2, 12.4, 12.6], "r²SCAN+rVV10": [0.06, 0.06, 12.3, 12.5, 12.7], "optB88-vdW": [0.06, 0.09, 12.4, 12.6, 12.7], "RPBE": [0.1, 0.14, 11.9, 12.2, 12.4], "log10_prefactor": 13.2}, {"step": "Al(CH3)Cl2* → Al(CH3)Cl2(g)", "times": "2", "rev-vdW-DF2": [1.82, 1.82, -1.9, 1.3, 3.5], "r²SCAN+rVV10": [2.07, 2.07, -4.5, -0.9, 1.7], "optB88-vdW": [1.8, 1.8, -1.6, 1.5, 3.7], "RPBE": [0.76, 0.76, 9.4, 10.7, 11.5], "log10_prefactor": 17.3}, {"step": "CH3* → CH2* + H*", "times": "4/3", "rev-vdW-DF2": [0.26, 0.64, 7.1, 8.1, 8.9], "r²SCAN+rVV10": [0.29, 0.7, 6.5, 7.6, 8.4], "optB88-vdW": [0.32, 0.71, 6.4, 7.5, 8.4], "RPBE": [0.34, 0.7, 6.5, 7.7, 8.5], "bonds_at_the_saddle": "C–H 1.73 Å", "log10_prefactor": 13.8}, {"step": "CH2* → CH* + H*", "times": "4/3", "rev-vdW-DF2": [-0.01, 0.64, 7.3, 8.3, 9.0], "r²SCAN+rVV10": [-0.1, 0.7, 6.7, 7.8, 8.6], "optB88-vdW": [-0.03, 0.65, 7.2, 8.2, 9.0], "RPBE": [0.1, 0.74, 6.2, 7.5, 8.3], "bonds_at_the_saddle": "C–H 1.68 Å", "log10_prefactor": 13.9}, {"step": "CH3* + H* → CH4*", "times": "8/3", "rev-vdW-DF2": [-0.16, 0.65, 6.6, 7.9, 8.8], "r²SCAN+rVV10": [0.01, 0.78, 5.1, 6.7, 7.8], "optB88-vdW": [-0.31, 0.62, 6.9, 8.2, 9.1], "RPBE": [-0.58, 0.51, 8.0, 9.1, 9.8], "bonds_at_the_saddle": "C–H 1.60 Å", "log10_prefactor": 13.6}, {"step": "CH4* → CH4(g)", "times": "8/3", "rev-vdW-DF2": [0.12, 0.12, 11.4, 11.4, 11.4], "r²SCAN+rVV10": [0.15, 0.15, 11.1, 11.2, 11.2], "optB88-vdW": [0.16, 0.16, 11.0, 11.1, 11.1], "RPBE": [-0.07, 0.0, 13.0, 13.1, 12.8], "log10_prefactor": 12.5}, {"step": "Rh(s) + Al* → RhAl(s)", "reaction_energy_eV": {"rev-vdW-DF2": -1.54, "r²SCAN+rVV10": -1.76, "optB88-vdW": -1.51, "RPBE": -1.76}}, {"step": "2 CH* → C2H2*", "times": "2/3", "rev-vdW-DF2": [-1.41, 0.62, 6.2, 7.4, 8.2], "r²SCAN+rVV10": [-1.43, 0.71, 5.2, 6.5, 7.5], "optB88-vdW": [-1.29, 0.72, 5.1, 6.4, 7.4], "RPBE": [-1.54, 0.56, 6.8, 7.9, 8.6], "bonds_at_the_saddle": "C–C 2.29 Å", "log10_prefactor": 12.8}, {"step": "C2H2* → C2H2(g)", "times": "2/3", "rev-vdW-DF2": [2.38, 2.38, -7.7, -3.4, -0.4], "r²SCAN+rVV10": [2.67, 2.67, -10.8, -6.0, -2.6], "optB88-vdW": [2.25, 2.25, -6.3, -2.3, 0.6], "RPBE": [1.7, 1.7, -0.5, 2.5, 4.7], "log10_prefactor": 17.5}]}]}, "competing_reactions": {"fastest_steps_of_each_reactant_and_ligand": {"RhCl(PF3)2*": [{"step": "RhCl(PF3)2* + Al(CH3)2* → Rh(PF3)2* + Al(CH3)2Cl*", "note": "Its top isn't a converged saddle, but is held where a learned potential's was.", "rev-vdW-DF2": [-0.94, 0.0, 13.0, 13.1, 13.1], "r²SCAN+rVV10": [-0.9, 0.0, 13.0, 13.1, 13.1], "optB88-vdW": [-1.0, 0.0, 13.0, 13.1, 13.1], "RPBE": [-0.97, 0.0, 13.0, 13.1, 13.1], "log10_prefactor": 13.1}, {"step": "RhCl(PF3)2* → Rh(PF3)2* + Cl*", "values": "as above"}, {"step": "RhCl(PF3)2* + Al* → Rh(PF3)2* + AlCl*", "rev-vdW-DF2": [-1.63, 0.16, 11.2, 11.4, 11.7], "r²SCAN+rVV10": [-1.73, 0.24, 10.3, 10.7, 11.0], "optB88-vdW": [-1.67, 0.15, 11.3, 11.5, 11.7], "RPBE": [-2.01, 0.24, 10.3, 10.7, 11.0], "bonds_at_the_saddle": "Rh–Cl 2.57 Å, Cl–Al 3.17 Å", "log10_prefactor": 12.8}, {"step": "RhCl(PF3)2* → RhCl(PF3)2(g)", "rev-vdW-DF2": [3.07, 3.07, -14.4, -8.8, -5.0], "r²SCAN+rVV10": [3.34, 3.34, -17.2, -11.2, -7.0], "optB88-vdW": [3.14, 3.14, -15.1, -9.4, -5.5], "RPBE": [1.56, 1.56, 1.8, 4.5, 6.4], "log10_prefactor": 18.2}], "Al(CH3)2Cl*": [{"step": "Al(CH3)2Cl* → Al(CH3)Cl* + CH3*", "values": "as above"}, {"step": "Al(CH3)2Cl* → Al(CH3)2* + Cl*", "rev-vdW-DF2": [0.08, 0.09, 12.0, 12.2, 12.3], "r²SCAN+rVV10": [-0.01, 0.03, 12.7, 12.7, 12.8], "optB88-vdW": [0.14, 0.14, 11.7, 11.9, 12.1], "RPBE": [0.13, 0.14, 11.5, 11.7, 11.9], "bonds_at_the_saddle": "Al–Cl 2.86 Å", "log10_prefactor": 13.0}, {"step": "Al(CH3)2Cl* → Al(CH3)2Cl(g)", "rev-vdW-DF2": [1.62, 1.62, 1.6, 4.5, 6.4], "r²SCAN+rVV10": [1.86, 1.86, -0.9, 2.4, 4.7], "optB88-vdW": [1.57, 1.57, 2.2, 5.0, 6.8], "RPBE": [0.56, 0.56, 13.0, 13.1, 13.1], "log10_prefactor": 18.7}], "H2*": [{"step": "H2* → 2 H*", "rev-vdW-DF2": [-0.47, 0.01, 13.0, 13.1, 13.1], "r²SCAN+rVV10": [-0.49, 0.0, 13.0, 13.1, 13.1], "optB88-vdW": [-0.45, 0.03, 13.0, 13.1, 13.1], "RPBE": [-0.43, 0.02, 13.0, 13.1, 13.1], "bonds_at_the_saddle": "H–H 1.18 Å", "log10_prefactor": 13.2}, {"step": "H2* → H2(g)", "rev-vdW-DF2": [0.52, 0.52, 9.4, 10.3, 10.9], "r²SCAN+rVV10": [0.71, 0.71, 7.3, 8.5, 9.4], "optB88-vdW": [0.41, 0.41, 10.5, 11.2, 11.6], "RPBE": [0.3, 0.3, 11.7, 12.1, 12.5], "log10_prefactor": 14.8}, {"step": "H2* + Cl* → HCl* + H*", "rev-vdW-DF2": [1.04, -0.2, 2.1, 3.8], "r²SCAN+rVV10": [1.28, 1.51, -2.3, 0.4, 2.3], "optB88-vdW": [1.0, 1.3, 0.0, 2.3, 3.9], "RPBE": [0.75, 1.22, 0.8, 3.0, 4.5], "bonds_at_the_saddle": "H–H 1.25 Å, H–Cl 1.46 Å", "log10_prefactor": 13.7}], "PF3*": [{"step": "PF3* → PF2* + F*", "rev-vdW-DF2": [-0.2, 0.94, 3.8, 5.5, 6.7], "r²SCAN+rVV10": [-0.13, 1.13, 1.7, 3.8, 5.2], "optB88-vdW": [-0.23, 0.86, 4.6, 6.1, 7.2], "RPBE": [-0.15, 1.02, 2.8, 4.7, 6.0], "bonds_at_the_saddle": "P–F 2.62 Å", "log10_prefactor": 13.7}, {"step": "PF3* → PF3(g)", "values": "as above"}], "CH3*": [{"step": "CH3* → CH2* + H*", "values": "as above"}, {"step": "CH3* → CH3(g)", "rev-vdW-DF2": [1.93, 1.93, -3.2, 0.2, 2.5], "r²SCAN+rVV10": [1.9, 1.9, -2.9, 0.4, 2.7], "optB88-vdW": [1.83, 1.83, -2.2, 1.0, 3.3], "RPBE": [1.36, 1.36, 2.9, 5.2, 6.8], "log10_prefactor": 17.1}]}, "the_precursor_alone": {"about": "One dose and purge of the precursor on the clean face at 400 °C, in rev-vdW-DF2's simulation.", "gases_given_off_less_taken_up_per_nm2": {"PF3(g)": 60, "RhCl(PF3)2(g)": -26, "AlCl3(g)": 7.3, "[RhCl(PF3)2]2(g)": -1.9, "AlF3(g)": 0.16, "Cl2(g)": 0.085}, "left_on_each_nm2": {"Cl*": 7.8, "Rh*": 0.53, "P*": 0.16}, "one_of_its_routes": "RhCl(PF3)2(g) → Rh(s) + 2 PF3(g) + Cl*", "steps": [{"step": "RhCl(PF3)2(g) → RhCl(PF3)2*", "rev-vdW-DF2": [-3.07, 0.0, -0.9, 1.1, 2.5], "r²SCAN+rVV10": [-3.34, 0.0, -2.0, 0.2, 1.8], "optB88-vdW": [-3.14, 0.0, -1.2, 0.9, 2.3], "RPBE": [-1.56, 0.0, 2.7, 3.6, 3.6]}, {"step": "RhCl(PF3)2* → Rh(PF3)2* + Cl*", "values": "as above"}, {"step": "Rh(PF3)2* → Rh(PF3)* + PF3*", "values": "as above"}, {"step": "Rh(PF3)* + Cl* → RhCl(PF3)*", "values": "as above"}, {"step": "RhCl(PF3)* → RhCl* + PF3*", "values": "as above"}, {"step": "PF3* → PF3(g)", "times": "2", "values": "as above"}, {"step": "RhCl* → Rh* + Cl*", "values": "as above"}, {"step": "Rh* → Rh(s)", "values": "as above"}]}, "by_thermodynamics": {"about": "Each reactant's most favourable overall reaction by itself or with the film, whatever its rate, among the calculated solids and this network's gases, by rev-vdW-DF2's free energy at 300 °C.", "[RhCl(PF3)2]2": {"reaction": "14/3 RhAl(s) + [RhCl(PF3)2]2(g) → 2/3 AlCl3(s) + 4 AlF3(s) + 28/9 Rh2P(s) + 4/9 RhP2(s)", "electronic energy, and free energy at 200, 300 and 400 °C with each gas at 1 bar, in eV": {"rev-vdW-DF2": [-19.89, -18.09, -17.72, -17.35], "r²SCAN+rVV10": [-21.54, -19.75, -19.38, -19.0], "optB88-vdW": [-21.25, -19.45, -19.08, -18.71], "RPBE": [-14.95, -13.16, -12.78, -12.41]}, "agreement": "The functionals agree on the sign at 300 °C, where they differ by up to 6.60 eV, or 38% of its mean size."}, "Al(CH3)2Cl": {"reaction": "Al(CH3)2Cl(g) → 1/6 Al4C3(s) + 1/3 AlCl3(s) + 3/2 CH4(g)", "electronic energy, and free energy at 200, 300 and 400 °C with each gas at 1 bar, in eV": {"rev-vdW-DF2": [-1.28, -1.12, -1.09, -1.06], "r²SCAN+rVV10": [-1.42, -1.27, -1.24, -1.2], "optB88-vdW": [-1.3, -1.15, -1.12, -1.08], "RPBE": [-0.7, -0.54, -0.51, -0.48]}, "agreement": "The functionals agree on the sign at 300 °C, where they differ by up to 0.73 eV, or 74% of its mean size."}, "H2": "none"}, "decomposition_in_the_gas": {"method": "Single points in Gaussian bases in our DFT code, on PBE0-D3(BJ) structures, for the single steps that a search with the learned potential OrbMol-v2 found likeliest. Saddles have transition-state theory's rates, and bonds that break without one a ceiling, from rejoining at every collision. The rates are for 10 Pa of the vapour in 100 Pa of N2, and are forward ones alone, so less is lost where the products rejoin. Surfaces, chains and routes of several steps aren't counted, and can be far faster. Against 5 measured rates of silanes' and aluminium alkyls' eliminations at high pressure, the rates were off by a mean factor of 18.1 in ωB97M-V, 19.8 in PBE0-D3(BJ) and 86.0 in r²SCAN-D4. As free-energy barriers, in ωB97M-V, 8 differences between them of over 0.2 eV (0.68 on average) were 29% off, and 100% had the right sign. So ωB97M-V missed our pass mark (tenfold, with differences under 50% off and 85% right in sign). No transition metal's rate was checked, nor the slowing at low pressure. These rates aren't in the simulation.", "[RhCl(PF3)2]2": {"fastest_at_400_°C": "Rh2Cl2(PF3)4 → Rh2Cl2(PF3)3 + PF3", "log10 of a ceiling on the calculated channels' forward rate per second at 200, 300 and 400 °C": {"ωB97M-V": [-3.0, 1.0, 3.8], "PBE0-D3(BJ)": [-5.1, -0.7, 2.4], "r²SCAN-D4": [-7.0, -2.3, 1.1], "ωB97M(2)": [-5.8, -1.3, 1.9]}, "notes_on_the_results": {"doubts": ["The splitting of Rh2Cl2(PF3)4 isn't counted as decomposition. In ωB97M-V, under 0.1% of the formula units in 10 Pa are single RhCl(PF3)2 at 100 °C, and 0.626% at 400 °C. The total lacks their reactions with each other, and the oligomers' own channels, but for a neutral ligand's loss."]}}, "Al(CH3)2Cl": {"fastest_at_400_°C": "Al(CH3)2Cl → Al(CH3)Cl + CH3", "doubts": ["Some of these results are doubtful; see the notes after them."], "log10 of a ceiling on the calculated channels' forward rate per second at 200, 300 and 400 °C": {"ωB97M-V": [-21.8, -14.8, -9.9], "PBE0-D3(BJ)": [-19.4, -12.7, -8.2], "r²SCAN-D4": [-18.0, -11.5, -7.2], "ωB97M(2)": [-21.3, -14.4, -9.6], "CCSD(T)": [-20.6, -13.8, -9.1]}, "notes_on_the_results": {"doubts": ["The splitting of Al2(CH3)4Cl2 isn't counted as decomposition. In ωB97M-V, 0.942% of the formula units in 10 Pa are single Al(CH3)2Cl at 100 °C, and 100% at 400 °C. The total lacks their reactions with each other, and the oligomers' own channels."]}}, "H2": {"fastest_at_400_°C": "H2 → 2 H", "log10 of a ceiling on the calculated channels' forward rate per second at 200, 300 and 400 °C": {"ωB97M-V": [-39.8, -31.6, -25.8], "PBE0-D3(BJ)": [-38.0, -30.1, -24.5], "r²SCAN-D4": [-39.4, -31.3, -25.6], "ωB97M(2)": [-39.8, -31.6, -25.8], "CCSD(T)": [-40.2, -31.9, -26.1]}}}}, "simulated_growth": {"about": "Simulated every 25 °C. Growth is the metal's atoms a nm² in the last cycle, and counts from 0.15. It's unlimited, as in chemical vapour deposition, if it's over 30 or if a dose of the precursor by itself still deposits over a quarter as much after 200 to 1,900 s of it, on the shared steps, which lack any traps or routes that this cycle's add. That deposit may then still be changing, by tenfold or more. What one reactant deposits otherwise is named at about that share, and etching is a net loss of the metal. Such rates assume an endless supply of gas. Self-limited growth needn't be saturated, since the cycle may clear the residues that stop a reactant by itself. A window is where growth is self-limited, the metal's share of the deposit is within 9 at.% of the film's, the precursor doesn't go on depositing with its residues, and no foreign solid is named. One is named only if it's favoured at the end of every dose (in unlimited growth, of the precursor's), among the elements and the incomplete set of compounds, nearly all binary, that were calculated. The face also has to hold over one atom a nm² of each of its foreign elements, even if only in whole ligands, so a solid may be favoured within a window too. Of several, the one that gains most for each of its atoms is named, though another may be more stable. Where the cycles swing, and no solid passes that test in all of them, one that passes it in over half of them is named. All four functionals put every checked deposition from a halide, a carbonyl or RuO4 too far uphill, by about half of its enthalpy's mean size, so a lack of growth, or etching, may be false even where they agree.", "doubt": "Any metal from the precursor by itself grows at this compound face's rates, though it would soon cover the face, so such growth may be false. At 100 to 125 °C in rev-vdW-DF2; 150 to 175 °C in r²SCAN+rVV10; 150 to 175 °C in optB88-vdW; 225 to 250 °C in RPBE the cycles don't settle, but swing, and their mean is given. Such swings need the model's uniform layer, and may not be real. In rev-vdW-DF2 at 350 to 400 °C a dose converts or removes nearly all of the main solid in the one layer within reach, so with a deeper reach it might go on.", "rev-vdW-DF2": {"outcomes": {"50 to 75 °C": "self-limited growth, off the film's composition, with solid Rh2P favoured", "300 to 325 °C": "unlimited growth, with solid Rh2P favoured", "350 to 425 °C": "unlimited growth, with solid Rh2P favoured; a dose converts or removes nearly all of the main solid within reach, so the amounts may depend on that assumed depth", "450 to 475 °C": "unlimited growth, off the film's composition, with solid Rh2P favoured; a dose converts or removes nearly all of the main solid within reach, so the amounts may depend on that assumed depth", "500 to 600 °C": "unlimited growth, with solid Rh2P favoured; a dose converts or removes nearly all of the main solid within reach, so the amounts may depend on that assumed depth", "625 to 650 °C": "unlimited growth, with solid Rh2P favoured"}, "°C": [100, 150, 200, 250, 300, 350, 400], "Rh in a cycle": [8.4, 23, 24, 23, 33, 76, 77], "Al in a cycle": [8.1, 23, 25, 23, 34, 82, 96], "Rh from the precursor alone": [0, 0, 0, 0, 0, 0.025, 0.21], "still_changing_in_the_last_cycle": "75 °C", "where_the_layer_swings_from_cycle_to_cycle_so_that_the_last_ones'_mean_is_given": "100 to 125 and 500 °C"}, "r²SCAN+rVV10": {"outcomes": {"50 °C": "no growth of RhAl, with solid Rh2P favoured", "75 to 100 °C": "self-limited growth, off the film's composition, with solid Rh2P favoured", "125 °C": "self-limited growth, off the film's composition", "375 to 400 °C": "unlimited growth, with solid Rh2P favoured", "425 to 650 °C": "unlimited growth, with solid Rh2P favoured; a dose converts or removes nearly all of the main solid within reach, so the amounts may depend on that assumed depth"}, "°C": [100, 150, 200, 250, 300, 350, 400], "Rh in a cycle": [1.3, 11, 25, 26, 22, 25, 54], "Al in a cycle": [0.16, 9.8, 25, 26, 22, 25, 56], "Rh from the precursor alone": [0, 0, 0, 0.03, 0, 0, 0.011], "still_changing_in_the_last_cycle": "100 °C", "where_the_layer_swings_from_cycle_to_cycle_so_that_the_last_ones'_mean_is_given": "150 to 175 °C", "at_50_°C_where_the_cycles_give_no_growth": {"left_on_each_nm2": {"H*": 6.3, "Al(CH3)*": 2.3, "Rh(PF3)2*": 1.9, "AlH(CH3)*": 1.8}, "most_limiting_step": "PF3* → PF3(g), in the dose and purge of Al(CH3)2Cl. Its barrier on the bare face is 2.14 eV. Made ten times faster both ways, it raises the growth a few cycles later from 0.018 to 0.065, the most of 21 tried that pile up no residue. Over the last 20 of 200 more cycles the mean growth is 0.06 with that haste, and 0.018 without."}}, "optB88-vdW": {"outcomes": {"50 to 75 °C": "self-limited growth, off the film's composition, with solid Rh2P favoured", "300 °C": "unlimited growth, with solid Rh2P favoured", "325 to 600 °C": "unlimited growth, with solid Rh2P favoured; a dose converts or removes nearly all of the main solid within reach, so the amounts may depend on that assumed depth", "625 to 650 °C": "unlimited growth, with solid Rh2P favoured"}, "°C": [100, 150, 200, 250, 300, 350, 400], "Rh in a cycle": [7.0, 10, 20, 19, 40, 50, 51], "Al in a cycle": [6.9, 9.6, 20, 19, 40, 51, 52], "Rh from the precursor alone": [0, 0, 0, 0, 0, 0.032, 0.26], "where_the_layer_swings_from_cycle_to_cycle_so_that_the_last_ones'_mean_is_given": "150 to 175 °C"}, "RPBE": {"outcomes": {"50 to 75 °C": "no growth of RhAl, with solid Rh2P favoured", "100 to 125 °C": "self-limited growth, off the film's composition, with solid Rh2P favoured", "150 °C": "self-limited growth, off the film's composition, with solid C favoured", "175 °C": "self-limited growth, off the film's composition", "375 °C": "unlimited growth", "400 to 650 °C": "unlimited growth; a dose converts or removes nearly all of the main solid within reach, so the amounts may depend on that assumed depth"}, "°C": [100, 150, 200, 250, 300, 350, 400], "Rh in a cycle": [0.74, 5.9, 6.6, 13, 22, 25, 47], "Al in a cycle": [0, 0.12, 6.1, 13, 22, 26, 48], "Rh from the precursor alone": [0, 0, 0, 0.022, 0.0078, 0.041, 0.18], "where_the_layer_swings_from_cycle_to_cycle_so_that_the_last_ones'_mean_is_given": "225 to 250 °C", "at_75_°C_where_the_cycles_give_no_growth": {"left_on_each_nm2": {"Al(CH3)*": 5.1, "Rh(PF3)*": 3.4, "Rh*": 0.17}, "most_limiting_step": "Rh(PF3)* → Rh* + PF3*, in the dose and purge of Al(CH3)2Cl. Its barrier on the bare face is 1.08 eV. Made ten times faster both ways, it raises the growth a few cycles later from 0.071 to 0.62, the most of 22 tried that pile up no residue. Over the last 20 of 200 more cycles the mean growth is 0.61 with that haste, and 0.071 without. It makes a bare adatom, which real growth may not need."}}, "rev-vdW-DF2, if a metal atom can join or leave the film with one halogen, as at a kink": {"50 to 75 °C": "self-limited growth, off the film's composition, with solid Rh2P favoured", "300 to 325 °C": "unlimited growth, with solid Rh2P favoured", "350 to 425 °C": "unlimited growth, with solid Rh2P favoured; a dose converts or removes nearly all of the main solid within reach, so the amounts may depend on that assumed depth", "450 to 475 °C": "unlimited growth, off the film's composition, with solid Rh2P favoured; a dose converts or removes nearly all of the main solid within reach, so the amounts may depend on that assumed depth", "500 to 600 °C": "unlimited growth, with solid Rh2P favoured; a dose converts or removes nearly all of the main solid within reach, so the amounts may depend on that assumed depth", "625 to 650 °C": "unlimited growth, with solid Rh2P favoured"}}, "one_simulated_cycle": {"about": "Cycle 100 of rev-vdW-DF2's simulation at 200 °C, on each nm². Only the largest amounts are given.", "doses": [{"dose": "[RhCl(PF3)2]2", "gases_given_off_less_taken_up": {"PF3(g)": 49, "[RhCl(PF3)2]2(g)": -12, "AlCl3(g)": 4.2, "Al(CH3)Cl2(g)": 1.1, "RhCl(PF3)2(g)": -0.18, "Al(CH3)2Cl(g)": 0.07, "H2(g)": 0.038}, "left_after_its_purge": {"Cl*": 6.1, "P*": 2.9, "AlCl3*": 2.8, "Rh*": 0.092}, "change_in_solids": {"Rh(s)": 20, "RhAl(s)": 4.3}}, {"dose": "Al(CH3)2Cl", "gases_given_off_less_taken_up": {"Al(CH3)2Cl(g)": -70, "CH4(g)": 45, "Al(CH3)Cl2(g)": 41, "H2(g)": 30, "C2H2(g)": 21, "C2H4(g)": 2.6, "Al(CH3)3(g)": 1.9}, "left_after_its_purge": {"Al*": 5.8, "AlCl*": 4.9, "P*": 2.9, "C2*": 2.8, "Al(CH3)*": 1.7}, "change_in_solids": {"Rh(s)": -20, "RhAl(s)": 20, "Rh2Al5(s)": 0.046}}, {"dose": "H2", "gases_given_off_less_taken_up": {"H2(g)": -5.8, "C2H4(g)": 2.8, "CH4(g)": 0.35}, "left_after_its_purge": {"Al*": 6.2, "AlCl*": 4.9, "P*": 2.9, "Al(CH3)*": 1.3}, "change_in_solids": {}}], "atoms_still_piling_up_in_each_cycle": {"P": 0.016, "H": 0.0092}}, "simulated_window_up_to_400_°C": {"rev-vdW-DF2": "100 to 275 °C", "r²SCAN+rVV10": "150 to 350 °C", "optB88-vdW": "100 to 275 °C", "RPBE": "200 to 350 °C", "agreement": "All have one, and share 200 to 275 °C.", "rev-vdW-DF2, if every adsorbate crowds every other": "275 to 400 °C", "rev-vdW-DF2, if a metal atom can join or leave the film with one halogen, as at a kink": "100 to 275 °C", "solids_within_a_cycle": "At 200 °C rev-vdW-DF2 favours solid Rh2P after [RhCl(PF3)2]2, by 0.66 eV an atom; and C after Al(CH3)2Cl, by 1.50 eV an atom; and C after H2, by 0.15 eV an atom. The model keeps such atoms on top, for another dose to remove, so a real film may be less pure, or that solid.", "self-limited growth, without the window's other conditions": {"rev-vdW-DF2": "50 to 275 °C", "r²SCAN+rVV10": "75 to 350 °C", "optB88-vdW": "50 to 275 °C", "RPBE": "100 to 350 °C"}}}